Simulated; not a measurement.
{"formula": "PbCoPtO6", "space_group": "P-31c", "property": "relaxed structure and formation energy", "method": {"name": "r²SCAN+U (U = 2.3 eV on Co)", "program": "our DFT code", "known_error": "On oxides and halides with a U in our tests, it missed measured formation enthalpies by 0.03 eV per atom and volumes by 1% on average. Its competing phases and elements may have used any of our builds. Put on one zero, their energies agreed within 0.13 meV per atom in nine of ten, but about one magnetic run in fifty ended in another state."}, "notes": ["A learned potential took the relaxation's first steps, and DFT finished it. No distortion of lower symmetry was looked for, except any that an order of spins or orbitals brings, so the crystal may be unstable against one.", "The values with spin–orbit coupling rest on a further run, with no atom moved and the spins started along c. All the others leave it out. In our tests on six compounds, our DFT code and VASP differed by 0.01 eV per atom on average in the coupling's effect on the formation energy.", "The hull is built from a list of measured and predicted phases of these elements, in the same method. Most of those were relaxed by a learned potential and then loosely by DFT, which in a few left the potential's cell as it was.", "The energies of the metals with a U, and of O₂, F₂ and Cl₂, each have a shift that is fitted to measured formation enthalpies.", "The states at the Fermi level are averaged over about 0.1 eV.", "The formation energy is relative to fcc Pb, Co's fitted energy, fcc Pt and O₂'s fitted energy.", "Our list of phases has no other structure of this formula, so none was compared.", "r²SCAN+U can choose the wrong magnetic order, or give one to a crystal that really has none."], "caution": "Some of these results are doubtful; see the notes after them.", "structure": {"cell": {"a": 5.057, "c": 9.157}, "sites": [["Pb", "2b", 0, 0, 0], ["Co", "2c", "1/3", "2/3", 0.25], ["Pt", "2d", "2/3", "1/3", 0.25], ["O", "12i", 0.0113, 0.3707, 0.1349]], "relaxed_in": "r²SCAN+U (U = 2.3 eV on Co)", "before_relaxation": {"source": "a calculated one from the Alexandria database", "space_group": "P-31c", "cell": {"a": 5.133, "c": 9.393}, "sites": [["Pb", "2b", 0, 0, 0], ["Co", "2c", "1/3", "2/3", 0.25], ["Pt", "2d", "2/3", "1/3", 0.25], ["O", "12i", 0.013, 0.3769, 0.1364]]}}, "values": {"formation_energy_eV_per_atom": -0.89, "energy_above_hull_meV_per_atom": 86, "band_gap_eV": 0.0, "states_at_fermi_level_per_eV_per_atom": 0.39, "unenhanced_sommerfeld_coefficient_mJ_per_K2_per_mol_of_atoms": 0.91, "density_g_per_cm3": 9.13, "volume_Å3_per_atom": 11.27, "magnetic_order": "ferromagnetic", "kind_of_order_is_decided_in_this_method": true, "net_moment_μB_per_formula_unit": 1.0, "formation_energy_with_spin_orbit_eV_per_atom": -0.875, "band_gap_with_spin_orbit_eV": 0.0, "states_at_fermi_level_with_spin_orbit_per_eV_per_atom": 0.53, "dimensions_of_bonding": 3, "is_polar": false, "nearest_neighbours_Å": {"Co–O": 1.89, "Pt–O": 1.96, "Pb–O": 2.22}, "neighbours": {"Pb": "6 O at 2.22 Å [PbO₆ octahedron]", "Co": "6 O at 1.89 Å [CoO₆ octahedron, angles 83 to 93°]", "Pt": "6 O at 1.96 Å [PtO₆ octahedron, angles 80 to 94°]", "O": "1 Co at 1.89 Å, 1 Pt at 1.96 Å (Co–O–Pt 99°) and 1 Pb at 2.22 Å"}, "shortest_distances_of_other_pairs_Å": {"Co–Pt": 2.92, "Pb–Co": 3.71, "Pb–Pt": 3.71}, "lowest_mixture_of_other_formulas": [{"formula": "Pb3Pt4O14", "space_group": "R-3m", "share_of_atoms": 0.583, "formation_energy_eV_per_atom": -0.939, "structure_is_from": "our own calculations"}, {"formula": "Co3O4", "space_group": "Fd-3m", "share_of_atoms": 0.259, "formation_energy_eV_per_atom": -1.309, "structure_is_from": "the Materials Project"}, {"formula": "PbO2", "space_group": "P4_2/mnm", "share_of_atoms": 0.083, "formation_energy_eV_per_atom": -1.063, "structure_is_from": "the Materials Project"}, {"formula": "O2", "share_of_atoms": 0.074}], "energy_above_that_mixture_meV_per_atom": 86}, "notes_on_the_results": {"notes": ["Through its 6 O, Pb shares corners with 6 Co and 6 Pt. Through its 6 O, Co shares edges with 3 Pt, and corners with 6 Pb. Through its 6 O, Pt shares edges with 3 Co, and corners with 6 Pb.", "The Pt ions lie on a symmetry axis and, by a rough count from the net moment, may have their d level partly filled. Uniform strains that split it led to no clearly lower state, but no run started from a Jahn–Teller distortion that alternates from ion to ion. So r²SCAN+U could have missed a gap that needs such a distortion, or an order of the orbitals or charges.", "Occupations of the d shells' natural orbitals, out of 1 for each spin, with U = 2.3 eV on Co: Co, majority 0.99, 0.98 × 2, 0.34 × 2 and minority 0.96 × 3, 0.35 × 2.", "The crystal comes out as a metal with its U, which suits insulators: a U favours moments, and an order of charges or orbitals that would open a gap can be missed."]}, "run_times": {"relaxation_and_ground_state": ["The learned potential PET-OMat, first guess at the structure, which DFT may not use (18 atoms): 10 s on 4 vCPUs (AMD EPYC).", "Our DFT code, r²SCAN+U single point, 23 runs (18 atoms): from 7 s (144 k-points, light settings) to 25 s (75 k-points, spin-polarised, light settings) on 4 vCPUs (AMD EPYC), summing to 5.8 min.", "Our DFT code, r²SCAN+U single point, 17 runs: from 7 s (18 atoms, 600 k-points) to 5.1 min (18 atoms, 600 k-points, spin-polarised) on 16 vCPUs, summing to 13 min.", "Our DFT code, r²SCAN+U search for the lowest filling of the orbitals, 2 runs (18 atoms, spin-polarised, light settings): 52 s (18 k-points) and 64 s (12 k-points) on 4 vCPUs (AMD EPYC).", "Our DFT code, r²SCAN+U relaxation, 8 runs (spin-polarised): from 13 s (18 atoms, 256 k-points, 6 steps) to 2.2 min (18 atoms, 600 k-points, 6 steps) on 16 vCPUs, summing to 6.3 min.", "Our DFT code, r²SCAN+U single point, 4 runs (18 atoms, spin-polarised): from 15 s (75 k-points, light settings) to 18 s (48 k-points) on 4 vCPUs (AMD EPYC), summing to 65 s.", "Our DFT code, r²SCAN+U single point with band energies, 3 runs (18 atoms, 600 k-points, spin-polarised): from 13 s (bands at 24 k-points) to 18 s (bands at 144 k-points) on 16 vCPUs (AMD EPYC), summing to 45 s.", "Our DFT code, r²SCAN+U single point with density of states (18 atoms, 144 k-points, 1,152-point k-mesh for the density of states, spin-polarised): 9 s on 16 vCPUs (AMD EPYC).", "Our DFT code, r²SCAN+U+SOC single point with density of states (18 atoms, 144 k-points, 1,152-point k-mesh for the density of states): 34 s on 16 vCPUs (AMD EPYC).", "Together these used 6.2 vCPU-hours."]}}